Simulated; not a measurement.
{"formula": "AgIn2SbO6", "space_group": "R3", "property": "large polarons", "method": {"name": "r²SCAN, by Fröhlich's model and Feynman's solution of it, from the band masses, the Born charges and the vibrations at Γ", "program": "dft", "known_error": "In our tests on six simple semiconductors and halides, the electrons' coupling lay within 20% of the value that follows from measurements in five (listed by Devreese, arXiv:cond-mat/0004497) and was half of it in CuCl (whose measured phonon we took from memory), and holes, edges of d or f bands and compounds of Pb, Bi or Po weren't tested."}, "notes": ["Spin–orbit coupling is left out. Where an edge is made of the levels of In or Sb, other than s levels, it can change that carrier's mass severalfold, and the other values change with the mass.", "Masses are in electron masses, at the polar phonons' energy from each band edge, and α is the Fröhlich coupling. The model leaves out short-range forces, which can trap a carrier whatever its α.", "Here k is in the reciprocal vectors of the cell that is given.", "The remaining notes are on the crystal's structure and ground state.", "r²SCAN puts Cu's and Ag's filled d levels too high, so such a compound's gap is typically 0.8 to 1.5 eV too narrow, and can close."], "caution": "Some of these results are doubtful; see the notes after them.", "values": {"electron_frohlich_coupling": 0.922, "electron_polaron_binding_meV": 53, "electron_polaron_mass_m_e": 0.25, "hole_frohlich_coupling": 5.83, "hole_polaron_binding_meV": null, "hole_polaron_mass_m_e": null, "mean_longitudinal_polar_phonon_meV": 57}, "structure": {"cell": {"a": 5.526, "c": 14.791}, "sites": [["Ag", "3a", 0, 0, 0], ["In", "3a", 0, 0, 0.2295], ["In", "3a", 0, 0, 0.7444], ["Sb", "3a", 0, 0, 0.5409], ["O", "9b", 0.0205, 0.346, 0.1433], ["O", "9b", 0.0845, 0.7122, 0.2973]], "relaxed_in": "r²SCAN", "starting_structure": "a calculated one from the Alexandria database"}, "ground_state": {"method": "r²SCAN", "program": "dft", "energy_above_hull_meV_per_atom": 66, "magnetic_order": "none"}, "notes_on_the_results": {"notes": ["ε∞ is 4.66 and ε₀ is 11.5, and 1/ε∞ − 1/ε₀, as a mean over directions, is 0.127. The longitudinal polar modes that screen most lie between 29 and 82 meV.", "Electrons, at Γ: the conductivity mass is 0.21, and α uses ⟨√m⟩² = 0.20. Summed over the polar modes, α is 0.92, and with a mean phonon of 57 meV the length √(ħ/2mω) is 18.1 Å. The polaron is bound by 53.2 meV, and its mass is 0.25.", "Holes, at the zone-boundary point k = (0.5, 0, 0.5): the conductivity mass is 5.2, and α uses ⟨√m⟩² = 7.9. Summed over the polar modes, α is 5.83, and with a mean phonon of 56 meV the length √(ħ/2mω) is 2.9 Å. The polaron is bound by 366 meV, and its mass is 85. With the band's anisotropy, the coupling adds to the polaron's mass, to first order, as α = 9.13 would in a round band. By direction and band, the masses run from about 1.8 to 83 or more, so one mass stands for them only roughly. The polaron's binding and mass count as no value, since so strongly coupled a carrier may well trap itself and hop, which a large polaron's model doesn't describe. Many carriers would lie further from the edge than the band was followed, so the conductivity mass and the polaron's mass are rough. Another valley at a point near k = (0, 0, 0.67), 0.07 eV further from the gap, is left out.", "Each band within 0.12 eV of an edge is calculated out to 0.4 Å⁻¹ from it, and interpolated smoothly between the calculated directions. The conductivity mass is from the carriers' mean squared speed in those bands, by Boltzmann's weights. Their kT is set to two fifths of the phonons' energy, so that a parabolic band's current would be carried at that energy.", "For the coupling and the range of masses, a band is taken as a parabola in each direction, which understates α and the polaron's mass where it flattens further out. Where it doesn't reach the phonons' energy, the parabola is fitted where it comes nearest to that, and is rough. In the coupling, a split-off band counts by its Boltzmann factor at 300 K, or is left out if it's over 0.04 eV away and flat in some direction. A polaron's mass is the conductivity mass times the factor that Feynman's whole solution gives for the ellipsoid that best fits its band.", "With so narrow a calculated gap, ε∞ and a light band's mass can be far off, and the polarons' values with them."]}, "run_times": {"this_property": ["r²SCAN DFPT Γ-point phonons, permittivity and Born charges with their ground state (10 atoms, 7×7×7 k-mesh, further k-points of its own for the field's response): 3.5 min on 16 vCPUs (Intel Xeon).", "r²SCAN single point with band energies, 4 runs (10 atoms, 6×6×6 k-mesh): from 11 s (bands at 7 k-points) to 21 s (bands at 77 k-points) on 4 vCPUs (Intel Xeon), summing to 60 s.", "r²SCAN single point with band energies (10 atoms, 6×6×6 k-mesh, bands at 189 k-points): 15 s on 16 vCPUs (Intel Xeon).", "Together these used 64 vCPU-minutes."]}}